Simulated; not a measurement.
{"formula": "BP", "space_group": "F-43m", "property": "surface energy and band edges", "of": {"face": "(3 1 1)", "terminations": ["B, with P at 0.34 Å beneath it as cut", "P, with B at 0.34 Å beneath it as cut"]}, "method": {"name": "r²SCAN on a slab", "program": "dft"}, "notes": ["The cut breaks 17.6 B–P (1.96 Å) bonds per nm², for the two new faces together.", "The slab's two sides differ, so its energy and stress are their means, and any pair of numbers is in the order of the terminations.", "The slab is bare and stoichiometric. A learned potential (PET-OMat) chose its cut.", "The remaining notes are on the crystal's structure and ground state.", "The gap in r²SCAN is typically 20 to 30% too narrow, by our tests."], "caution": "Some of these results are doubtful; see the notes after them.", "structure": {"cell": {"a": 4.537}, "sites": [["B", "4a", 0, 0, 0], ["P", "4c", 0.25, 0.25, 0.25]], "relaxed_in": "r²SCAN", "starting_structure": "a measured one from the Crystallography Open Database", "slab": {"atoms": 60, "thickness_A": 20.5, "surface_cell": {"a": 5.56, "b": 6.42, "gamma": 73.2}}}, "values": {"mean_surface_energy_J_per_m2": null, "ionisation_energy_eV": null, "electron_affinity_eV": null}, "ground_state": {"method": "r²SCAN", "program": "dft", "energy_above_hull_meV_per_atom": 0, "magnetic_order": "none"}, "notes_on_the_results": {"notes": ["As cut, the slab has an electric field inside, from a polar cut or from charge that passes between its sides, and it wasn't relaxed. Another termination of this face needn't have one. Such a field tilts a slab's levels, and makes its energy depend on its thickness. So its figures are unreliable, and none is given as a value."], "on_the_method": {"known_error": "None applies, since it gives no value."}}, "run_times": {"this_property": ["The learned potential PET-OMat, screening and relaxations of candidate slabs, 4 runs (at most 128 atoms): from 31 s (1 face) to 93 s (7 faces) on 16 vCPUs, summing to 3.4 min.", "r²SCAN relaxation in a fixed cell (20 atoms, 20 k-points, cell with vacuum, 4 steps): 30 s on 4 vCPUs (AMD EPYC).", "r²SCAN relaxation in a fixed cell, 4 runs (cell with vacuum): from 28 s (28 atoms, 35 k-points, 4 steps) to 98 s (40 atoms, 64 k-points, 3 steps) on 16 vCPUs, summing to 4.1 min.", "r²SCAN single point, 12 runs: from 1 s (2 atoms, 490 k-points) to 33 s (4 atoms, 4,176 k-points) on 4 vCPUs, summing to 3.4 min.", "r²SCAN single point, 8 runs: from 18 s (28 atoms, 63 k-points, cell with vacuum) to 3.6 min (60 atoms, 90 k-points, cell with vacuum) on 16 vCPUs, summing to 8.0 min.", "r²SCAN single point with band energies, 2 runs (cell with vacuum): 41 s (28 atoms, 63 k-points, bands at 37 k-points) and 2.4 min (40 atoms, 144 k-points, bands at 28 k-points) on 16 vCPUs (AMD EPYC).", "r²SCAN single point with band energies, 2 runs (2 atoms, bands at 1 k-point): 1 s (9×9×9 k-mesh) and 1 s (7×7×7 k-mesh) on 4 vCPUs (AMD EPYC).", "HSE06 single point with band energies (2 atoms, 9×9×9 k-mesh, bands at 2 k-points): 5 s on 16 vCPUs (Intel Xeon).", "HSE06 single point, 2 runs (cell with vacuum): 46 s (20 atoms, 20 k-points) and 2.5 min (28 atoms, 25 k-points) on 16 vCPUs.", "Together these used 6.1 vCPU-hours.", "These runs were for 5 cuts of its faces together."]}}